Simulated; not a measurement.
{"formula": "Sb3O4F", "space_group": "Cc", "property": "electric field gradients and quadrupole couplings", "method": {"name": "r²SCAN", "program": "dft", "known_error": "In our tests on 74 crystals, 83 quadrupole couplings of various elements lay typically 10% from the measured ones, and within 25% four times in five, though small ones can be far off."}, "notes": ["The gradients are for atoms at rest. Vzz is the tensor's principal value of largest size. A coupling is the size of eQVzz/h, for the isotope's tabulated quadrupole moment Q (Stone, IAEA, INDC(NDS)-0833, 2021). A site's number counts its element's sites in the structure's order.", "Spin–orbit coupling is left out, which can move the gradients at and beside Sb. In our tests it moved some heavy elements' by next to nothing, and Bi's in Bi₂Se₃ by over half.", "The remaining notes are on the crystal's structure and ground state.", "The gap in r²SCAN is typically 20 to 30% too narrow, by our tests."], "caution": "Some of these results are doubtful; see the notes after them.", "values": {"sites": {"Sb1": {"Vzz_1e21_V_per_m2": -36.0, "asymmetry": 0.24, "Vzz_axis": "at 45° to its shortest bond (to O)", "isotope": "121Sb", "quadrupole_coupling_size_MHz": 472, "highest_NQR_line_MHz": 140}, "Sb2": {"Vzz_1e21_V_per_m2": -40.3, "asymmetry": 0.42, "Vzz_axis": "at 45° to its shortest bond (to O)", "isotope": "121Sb", "quadrupole_coupling_size_MHz": 530, "highest_NQR_line_MHz": 154}, "Sb3": {"Vzz_1e21_V_per_m2": -31.9, "asymmetry": 0.1, "Vzz_axis": "at 54° to its shortest bond (to O)", "isotope": "121Sb", "quadrupole_coupling_size_MHz": 419, "highest_NQR_line_MHz": 125}, "O1": {"Vzz_1e21_V_per_m2": -8.82, "asymmetry": 0.52, "isotope": "17O", "quadrupole_coupling_size_MHz": 5.46, "highest_NQR_line_MHz": 1.56}, "O2": {"Vzz_1e21_V_per_m2": 8.72, "asymmetry": 0.94, "isotope": "17O", "quadrupole_coupling_size_MHz": 5.4, "highest_NQR_line_MHz": 1.44}, "O3": {"Vzz_1e21_V_per_m2": 10.6, "asymmetry": 0.37, "isotope": "17O", "quadrupole_coupling_size_MHz": 6.57, "highest_NQR_line_MHz": 1.92}, "O4": {"Vzz_1e21_V_per_m2": 9.08, "asymmetry": 0.62, "isotope": "17O", "quadrupole_coupling_size_MHz": 5.62, "highest_NQR_line_MHz": 1.58}, "F": {"Vzz_1e21_V_per_m2": 9.4, "asymmetry": 0.16}}}, "structure": {"cell": {"a": 21.511, "b": 4.947, "c": 5.643, "beta": 108.16}, "sites": [["Sb", "4a", 0, 0.1915, 0], ["Sb", "4a", 0.15, 0.2987, 0.5151], ["Sb", "4a", 0.3514, 0.2453, 0.8802], ["O", "4a", 0.0509, 0.0646, 0.3547], ["O", "4a", 0.105, 0.5524, 0.6766], ["O", "4a", 0.3693, 0.0787, 0.5915], ["O", "4a", 0.4407, 0.3789, 0.0342], ["F", "4a", 0.2141, 0.3969, 0.0221]], "relaxed_in": "r²SCAN", "starting_structure": "a calculated one from the Materials Project"}, "ground_state": {"method": "r²SCAN", "program": "dft", "energy_above_hull_meV_per_atom": 26, "magnetic_order": "none"}, "notes_on_the_results": {"notes": ["By Löwdin's projections, Sb1's p orbital along the axis of Vzz holds 0.81 electrons, and the two across it 0.51 each on average; Sb2's p orbital along the axis of Vzz holds 0.84 electrons, and the two across it 0.49 each on average; Sb3's p orbital along the axis of Vzz holds 0.85 electrons, and the two across it 0.53 each on average. These counts move charge from anions to cations, so they compare only between sites with like neighbours, and to about 0.03 electron. In our tests such counts followed large changes of a gradient, but not always those of about 10%.", "Where the asymmetry is near 1, Vzz's sign and axis say little.", "The remaining notes are on the crystal's structure and ground state.", "The crystal's relaxation moved far from the starting structure.", "Another structure of this formula, one from the Materials Project in space group P2/c, whose strongest bonds, judged by their lengths, form a three-dimensional network, lies 11 meV per atom below the crystal."]}, "run_times": {"this_property": ["r²SCAN single point with electric field gradients (16 atoms, 144 k-points): 8 s on 16 vCPUs (AMD EPYC).", "r²SCAN single point (16 atoms, 144 k-points): 19 s on 16 vCPUs (Intel Xeon).", "Together these used 7.2 vCPU-minutes."]}}